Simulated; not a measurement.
{"formula": "SrCeAg2Br8", "space_group": "P-1", "property": "refractive index and optical absorption", "method": {"name": "r²SCAN+rVV10 by independent particles, moved to HSE06's gap, without excitons, local fields, phonons or spin–orbit coupling", "program": "dft", "known_error": "In our tests on 54 crystals with direct gaps over 1.2 eV, it missed the refractive index measured below the gap by 3% on average, while Abbe numbers were about a quarter too high, and absorption near the edge was often only half the measured."}, "notes": ["The onsets share the error of HSE06's gap. In our three tests on gaps that end in an empty f level, HSE06 without spin–orbit coupling lay 0 to 1.1 eV above the measured optical gap.", "Coordinates of k are in the reciprocal axes of the conventional cell.", "The remaining notes are on the crystal's structure and ground state.", "r²SCAN leaves the 4f electron of trivalent Ce at the Fermi level, which can make an insulator a metal. A partly filled 4f shell has several states in r²SCAN, and a calculation can end in one that is up to 0.1 eV per atom above the lowest.", "r²SCAN+rVV10 puts Cu's and Ag's filled d levels too high, so such a compound's gap is typically 1 to 2 eV too narrow, and can close."], "caution": "Some of these results are doubtful; see the notes after them.", "structure": {"cell": {"a": 6.736, "b": 6.874, "c": 8.922, "alpha": 109.04, "beta": 89.92, "gamma": 101.57}, "sites": [["Ag", "2i", 0.5105, 0.7093, 0.192], ["Sr", "1a", 0, 0, 0], ["Ce", "1b", 0, 0, 0.5], ["Br", "2i", 0.0848, 0.7251, 0.201], ["Br", "2i", 0.1272, 0.7671, 0.6705], ["Br", "2i", 0.3848, 0.2418, 0.5167], ["Br", "2i", 0.4227, 0.262, 0.0875]], "relaxed_in": "r²SCAN+rVV10", "starting_structure": "a calculated one from the Alexandria database"}, "values": {"refractive_index_at_long_wavelengths": 2.07, "electronic_permittivity": 4.29, "refractive_index_at_589_nm": 2.07, "refractive_index_at_589_nm_by_polarisation": {"at 59° from c": 1.91, "at 22° from b": 2.1, "at 41° from a": 2.29}, "birefringence_at_long_wavelengths": 0.161, "birefringence_at_589_nm": 0.38, "abbe_number": null, "onset_of_direct_absorption_at_1_per_μm_eV": 1.68, "onset_above_band_gap_eV": 0.16, "onset_of_direct_absorption_at_10_per_μm_eV": 1.99, "direct_absorption_at_589_nm_per_μm": 8.9, "efficiency_of_an_ideal_solar_cell_0.5_μm_thick_by_direct_absorption_percent": 26.8}, "ground_state": {"method": "r²SCAN+rVV10", "program": "dft", "energy_above_hull_meV_per_atom": 55, "magnetic_order": "none"}, "notes_on_the_results": {"notes": ["Every transition is moved up by 1.10 eV, which makes the least direct gap 1.53 eV, as in HSE06. That is also its band gap, to within 0.02 eV.", "The transition across r²SCAN+rVV10's least direct gap, at the zone-boundary point k = (0.5, −0.5, 0.5), is forbidden or nearly so: its Kane energy 2|p|²/m is under 0.01 eV. No transition at that point up to 3.0 eV higher has a mean Kane energy of 1 eV.", "The polarisations' onsets lie close together: their spread, from where one reaches 1 per μm to where all do, is 0.05 eV.", "Up to 9 eV, the mean ε₂, smoothed by 0.1 eV, has peaks of 1.9 at 2.0 eV, 1.6 at 3.0 eV and 3.2 at 6.8 eV.", "Light of 589 nm lies above the direct gap, so the index there is the real part of a complex one, which we haven't tested and which can change fast with the wavelength. The mean index doesn't rise from 656 nm to 486, where it is 2.40 and 2.06, so it has no Abbe number.", "Sunlight (AM1.5G) offers 28.3 mA/cm² above the band gap of 1.52 eV, of which a film 500 nm thick on a mirror, with no reflection at its front, absorbs 23.9. With only the radiative loss of a perfect absorber with that gap, a film's efficiency would be 26.8%. That is as uncertain as the absorption near the edge.", "The shift exceeds the gap that it corrects, so the strength of the absorption near the edge is uncertain. r²SCAN+rVV10 misplaces the f levels of Ce, so the transitions from or to them are unreliable.", "Spin–orbit coupling, which is left out, narrows the band gap by 0.07 eV, and may move the onsets by as much.", "The remaining notes are on the crystal's structure and ground state.", "Its Ce comes out tetravalent, with no moment, which is doubtful in a compound without N, O, F or Cl: in our tests Ce was trivalent in all 30 such compounds that had a gap and a measured structure, though most of their formulas ask for that. So the real crystal, if it exists, may have moments on Ce, and then a narrower gap or none, whatever the method's usual error."]}, "run_times": {"this_property": ["HSE06 single point with band energies (12 atoms, 48 k-points, bands at 4 k-points): 4.1 min on 32 vCPUs (Intel Xeon).", "r²SCAN+rVV10 single point with independent-particle optics (12 atoms, 100 k-points, 50-point k-mesh for the optics, 142 bands, k·p interpolation between the k-points): 42 s on 16 vCPUs (Intel Xeon).", "r²SCAN+rVV10 single point with independent-particle optics (12 atoms, 100 k-points, 1 k-point for the optics, 34 empty bands): 44 s on 16 vCPUs (Intel Xeon).", "Together these used 2.6 vCPU-hours."]}}